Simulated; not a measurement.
{"formula": "Cu3SbF12", "space_group": "Im-3m", "property": "altermagnetism and spin splitting", "method": {"name": "r²SCAN", "program": "dft", "known_error": "Its classing of a given order agreed with a second analysis for all 137 antiferromagnets in our tests, so it is as sure as the calculated order and structure."}, "notes": ["These values belong to the calculated collinear order, which may well not be the real one, and another order would have others.", "In the calculated order, spins are opposed in all of the Cu–Cu pairs at 3.87 Å and in none at 5.48 Å. The real crystal's pattern can be another.", "The values leave out spin–orbit coupling.", "The remaining notes are on the crystal's structure and ground state.", "Without a U, r²SCAN can turn an insulating oxide or halide with moments into a metal.", "r²SCAN can give a metal moments that are too large, or that the real one lacks, and can choose the wrong order."], "structure": {"cell": {"a": 7.748}, "sites": [["Cu", "6b", 0, 0.5, 0.5], ["Sb", "2a", 0, 0, 0], ["F", "12d", 0.25, 0, 0.5], ["F", "12e", 0.242, 0, 0]], "relaxed_in": "r²SCAN", "starting_structure": "a calculated one from the Materials Project"}, "values": {"is_altermagnet": false, "largest_spin_moment_within_a_sphere_μB": 0.87}, "ground_state": {"method": "r²SCAN", "program": "dft", "energy_above_hull_meV_per_atom": 71, "magnetic_order": "antiferromagnetic"}, "notes_on_the_results": {"notes": ["It isn't an altermagnet, since a translation takes one spin's atoms to the other's, which makes the two spins' bands the same at every k-point. None of the orders that were searched is one.", "The remaining notes are on the crystal's structure and ground state.", "The ground state's Fermi level lies about 0.2 eV below a gap of about 0.6 eV, with 2 holes between them for every 32 atoms."]}}